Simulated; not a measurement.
{"formula": "LaAs2P3", "space_group": "P2_1/m", "property": "Seebeck coefficient against doping and temperature", "of": {"carriers": "holes"}, "method": {"name": "Boltzmann equation at a constant relaxation time, on r²SCAN's bands with spin–orbit coupling", "program": "The DFT code and BoltzTraP2 26.3.1", "known_error": "In our tests on six undoped semimetals at 300 K, it had the wrong sign in four, and missed the measured coefficients by 9 to 177 μV/K. In later tests with the DFT code on ScAs and WSi₂, whose bands overlap by over 1 eV, it had the right signs, and missed their small coefficients by up to 7 μV/K. In our tests on 18 doped crystals with gaps under 1 eV in r²SCAN, it missed 76 measured coefficients by 24 μV/K in the median, and nine in ten by under 100. Our checks add no k-points between the lines that a note describes, so a value can occasionally be off by several times what they show, above all where many bands cross near an edge, as in a supercell."}, "notes": ["Each mass is that of one parabolic band with as many holes and the same conductivity or Seebeck coefficient. Those are of the holes alone, and count the undoped crystal's own among them.", "While one sign of carrier conducts, the coefficient depends on how the relaxation time changes with energy, and not on its length. The second set of values has scattering in proportion to the density of states, which in doped crystals missed measurements by more, nearly always falling short, and sometimes had the wrong sign. Among undoped semimetals it had the measured sign in CoSi, NbP, NbAs, TaAs and ScAs, but on r²SCAN's bands not in Fe₂VAl.", "Doping only moves the Fermi level in the static crystal's bands, which is crude at 10²¹ per cm³. Phonon drag and polarons are left out, and whether the crystal can be so doped or so heated isn't calculated."], "caution": "Some of these results are doubtful; see the notes after them.", "structure": {"cell": {"a": 4.967, "b": 9.854, "c": 5.771, "beta": 107.26}, "sites": [["La", "2e", 0.0807, 0.25, 0.3861], ["As", "4f", 0.2785, 0.5517, 0.3778], ["P", "2e", 0.2837, 0.25, 0.9325], ["P", "4f", 0.3841, 0.593, 0.0219]], "relaxed_in": "r²SCAN", "starting_structure": "a calculated one, made by putting other elements into a structure from the Materials Project or the Crystallography Open Database and relaxing it with the learned potential PET-OMat"}, "values": {"net_doping_per_cm3": [1e+18, 1e+19, 1e+20, 1e+21], "seebeck_coefficient_microvolt_per_K": {"300 K": [5, 15, 81, 26], "600 K": [-1, 6, 58, 52], "900 K": [-6, -3, 33, 72]}, "seebeck_coefficient_with_scattering_by_density_of_states_microvolt_per_K": {"300 K": [-33, -27, 29, 18], "600 K": [-23, -20, 14, 37], "900 K": [-5, -4, 15, 49]}, "seebeck_coefficient_by_axis_microvolt_per_K": {"best conducting": {"300 K": [95, 101, 115, 25], "600 K": [96, 101, 125, 50], "900 K": [84, 87, 109, 72]}, "second": {"300 K": [-71, -62, 52, 27], "600 K": [-81, -76, -9, 54], "900 K": [-83, -80, -43, 71]}, "third": {"300 K": [-46, -47, -75, 38], "600 K": [-74, -74, -83, 69], "900 K": [-92, -91, -88, 77]}}, "conductivity_over_relaxation_time_1e18_per_ohm_m_s": {"300 K": [4.8, 4.8, 6.3, 37], "600 K": [8.7, 8.7, 9.5, 37], "900 K": [13, 13, 14, 36]}, "conductivity_over_relaxation_time_by_axis_1e18_per_ohm_m_s": {"best conducting": {"300 K": [6.2, 6.6, 12, 77], "600 K": [12, 12, 16, 75], "900 K": [19, 19, 22, 73]}, "second": {"300 K": [5.9, 5.7, 5.7, 31], "600 K": [11, 11, 9.7, 31], "900 K": [17, 16, 15, 31]}, "third": {"300 K": [2.1, 2.1, 1.5, 3.5], "600 K": [3.5, 3.4, 2.9, 3.7], "900 K": [4.9, 4.8, 4.3, 4.1]}}, "undoped_seebeck_coefficient_microvolt_per_K": {"300 K": 4, "600 K": -1, "900 K": -7}, "undoped_seebeck_coefficient_with_scattering_by_density_of_states_microvolt_per_K": {"300 K": -33, "600 K": -23, "900 K": -6}, "undoped_seebeck_coefficient_by_axis_microvolt_per_K": {"best conducting": {"300 K": 94, "600 K": 96, "900 K": 84}, "second": {"300 K": -72, "600 K": -81, "900 K": -83}, "third": {"300 K": -45, "600 K": -74, "900 K": -92}}, "undoped_conductivity_over_relaxation_time_1e18_per_ohm_m_s": {"300 K": 4.8, "600 K": 8.7, "900 K": 13}, "undoped_conductivity_over_relaxation_time_by_axis_1e18_per_ohm_m_s": {"best conducting": {"300 K": 6.2, "600 K": 12, "900 K": 19}, "second": {"300 K": 6.0, "600 K": 11, "900 K": 17}, "third": {"300 K": 2.1, "600 K": 3.5, "900 K": 4.9}}, "undoped_carriers_of_each_sign_per_cm3": {"300 K": 4.4e+19, "600 K": 8.9e+19, "900 K": 1.5e+20}, "fermi_level_below_the_valence_band_top_eV": {"300 K": [0.05, 0.05, 0.09, 0.32], "600 K": [0.04, 0.04, 0.08, 0.32], "900 K": [0.04, 0.04, 0.07, 0.31]}, "conductivity_mass_in_electron_masses": {"300 K": [0.54, 0.55, 0.58, 0.76], "600 K": [0.62, 0.62, 0.63, 0.77], "900 K": [0.67, 0.67, 0.68, 0.8]}, "seebeck_mass_in_electron_masses": {"300 K": [1.0, 1.0, 1.1, 0.86], "600 K": [1.1, 1.1, 1.1, 0.88], "900 K": [1.0, 1.0, 1.0, 0.89]}, "highest_power_factor_over_relaxation_time_1e10_W_per_m_K2_s": {"300 K": 7.3, "600 K": 14, "900 K": 20}, "doping_at_that_power_factor_per_cm3": {"300 K": 2e+20, "600 K": 4e+20, "900 K": 7e+20}, "seebeck_coefficient_at_that_power_factor_microvolt_per_K": {"300 K": 80, "600 K": 87, "900 K": 83}, "overlap_of_these_bands_eV": 0.08}, "ground_state": {"method": "r²SCAN", "program": "dft", "energy_above_hull_meV_per_atom": 11, "magnetic_order": "none"}, "notes_on_the_results": {"notes": ["The undoped crystal's own electrons and holes change the coefficient by 10 μV/K or more up to 10²⁰ per cm³ at 300 K, up to 10²⁰ at 600 K and up to 10²⁰ at 900 K, and the second set's often at heavier doping and lower temperature too. Those values, of which some even have their sign reversed, hang on the overlap, and on giving electrons and holes the same relaxation time. r²SCAN can close a real gap. HSE06 gives these bands a gap of 0.09 eV.", "The bands have an overlap of 0.08 eV, against an overlap of 0.09 eV without spin–orbit coupling. A narrow gap or an overlap can change much with the method, and these results with it. r²SCAN puts empty f bands too low and filled ones too high, so these results would be unreliable if the narrow f bands of La lay near a band edge, which this calculation doesn't tell.", "Within 0.3 eV of their top, the valence bands have maxima at the zone-boundary point k = (0.5, 0, −0.5) (one valley) and at the zone-boundary point k = (0.5, 0, 0) (one valley, 0.07 eV lower). Here k is in the reciprocal axes of the conventional cell. Valleys with a barrier of under 15 meV between them count as one. Where two bands cross, the interpolation can make the crossing look like a valley.", "The sums count the calculated bands' states within 1.2 eV of the band edges, with BoltzTraP2's limit on the Fermi function's argument (fd._FD_XMAX) set to 60. For the second set, our script finds the mean squared velocity at each energy in bins of 0.005 meV, on up to eight randomly shifted k-meshes.", "BoltzTraP2 interpolated the bands from 2,475 k-points that symmetry leaves distinct, and misses further points near the edges by about 1 meV. The crystal's lattice planes lie up to 9.9 Å apart, so each k-point near a band edge was put on a line of 16 across the zone, at right angles to those planes. As a check, the sums were repeated with lines of half as many, and with a Fourier series that is smoother from one line to the next, and on a coarser mesh of the interpolated bands, each time with other random shifts. That changes the given tables of Seebeck coefficients and conductivities by 3% or less, with a coefficient's size taken as at least 86 μV/K and at most 500.", "If the real crystal has a gap, even HSE06 may leave it too narrow or closed, since the structure was relaxed without one, which can move the bonds that set it.", "The undoped values hang on the overlap, and the coefficient above all on the assumption that electrons and holes have the same relaxation time. At 300 K the two sets disagree even in its sign, so the bands alone don't settle it.", "The values without an axis are for grains of all orientations side by side. In so low a symmetry the axes are the conductivity's principal ones, which are found anew at each doping and temperature. It can conduct under 5% as well along the third as it does at best, so the coefficient there is of little use, and a few carriers of the other sign can set it.", "The highest power factor is sought among the dopings of 10¹⁷ to 10²¹ per cm³ that give the coefficient the carriers' own sign, and leave the Fermi level within 0.5 eV of the overlap. At 300, 600 and 900 K its coefficient is under 100 μV/K in size, so the carriers' own conduction of heat would leave a poor thermoelectric.", "The remaining notes are on the crystal's structure and ground state.", "The ground state's bands, in r²SCAN, touch or overlap only slightly, and that functional can close a real gap."]}, "run_times": {"this_property": ["r²SCAN+SOC single point with band energies, 3 runs (12 atoms, 210 k-points): from 41 s (bands at 54 k-points) to 2.1 min (bands at 260 k-points) on 16 vCPUs (AMD EPYC), summing to 4.2 min.", "r²SCAN+SOC single point with band energies, 8 runs (12 atoms, 210 k-points): from 89 s to 4.8 min (both of those: bands at 248 k-points) on 16 vCPUs (Intel Xeon), summing to 24 min.", "BoltzTraP2, band interpolation and Boltzmann transport, 4 runs (12 atoms, 7 bands): from 11 s (1,290 irreducible k-points) to 46 s (2,475 irreducible k-points) on 4 vCPUs, summing to 2.2 min.", "BoltzTraP2, band interpolation and search for valleys (12 atoms, 7 bands, 499 irreducible k-points): 3 s on 4 vCPUs (Intel Xeon).", "Together these used 7.6 vCPU-hours."]}}